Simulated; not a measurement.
{"formula": "Sr3VO6", "space_group": "Cmc2_1", "property": "magnetic ground state among collinear orders", "method": {"name": "r²SCAN", "program": "dft", "known_error": "On insulators without a U in our tests, it told rightly whether a magnet has a net moment or is an antiferromagnet in 124 of 135, missed measured ordered moments by 0.4 μB on average, and gave an order to 9 of 22 that really have none."}, "notes": ["The moments are spins alone, and a site's is that within a sphere whose radius is about 0.4 of its atom's shortest bond.", "A label such as O4 counts that element's sites, in the structure's order.", "Where the moments lie on non-metals, the gap in r²SCAN can be far narrower than a hybrid functional's."], "caution": "Some of these results are doubtful; see the notes after them.", "structure": {"cell": {"a": 9.894, "b": 12.389, "c": 5.439}, "sites": [["Sr", "4a", 0, 0.1039, 0], ["Sr", "8b", 0.1938, 0.3912, 0.0339], ["V", "4a", 0, 0.3047, 0.5765], ["O", "4a", 0, 0.2939, 0.2601], ["O", "4a", 0, 0.4352, 0.6798], ["O", "8b", 0.1382, 0.2445, 0.7071], ["O", "8b", 0.1626, 0.0091, 0.2682]], "relaxed_in": "r²SCAN", "starting_structure": "a calculated one from the Alexandria database"}, "values": {"magnetic_order": "antiferromagnetic", "kind_of_order_is_decided_in_this_method": true, "net_moment_μB_per_formula_unit": 0.0, "site_moments_μB": {"O4": [0.45, -0.45]}, "list_of_orders": [{"order": "parallel spins", "energy_meV_per_magnetic_atom": 0}, {"order": "spins opposed in none of the O4–O4 pairs at 2.75 Å, none at 3.21 Å and half at 6.41 Å", "energy_meV_per_magnetic_atom": 0.1}, {"order": "spins opposed in none of the O4–O4 pairs at 2.75 Å, none at 3.21 Å and all at 6.41 Å", "energy_meV_per_magnetic_atom": 0.1}, {"order": "spins opposed in none of the O4–O4 pairs at 2.75 Å, all at 3.21 Å and none at 6.41 Å", "energy_meV_per_magnetic_atom": 2.9}, {"order": "the ground state's order (spins opposed in half of the O4–O4 pairs at 2.75 Å, none at 3.21 Å and all at 6.41 Å)", "energy_meV_per_magnetic_atom": 4.5}]}, "ground_state": {"method": "r²SCAN", "program": "dft", "energy_above_hull_meV_per_atom": 79}, "notes_on_the_results": {"notes": ["By their coarse meshes of k-points, the list's energies can be several meV off.", "Spins are opposed in half of the O4–O4 pairs at 2.73 Å and in none at 3.22 Å.", "This is the lowest state found from 17 collinear starts. The list's distances and energies, per magnetic atom, are from rougher runs with fewer k-points, on the structure to which parallel spins first relaxed. With the two compared states relaxed and with the full k-points, this state lies 7.1 meV per magnetic atom below parallel spins. The list leaves out further states, from +3.7 up. In the list, the states at 0 and +2.9 are metals. The atoms that count as magnetic here are 1/3 of the O.", "Parallel spins gain 5.0 meV per magnetic atom by a distortion that changes the crystal's symmetry, to which an opposed order led, and the comparison allows for that.", "In its magnetic order, a distortion strains the crystal by up to 0.4% and shifts atoms by up to 0.08 Å, which is averaged out in the structure that is given."]}}